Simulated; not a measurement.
{"formula": "Y5In4Ga", "space_group": "P4/mmm", "property": "orbital make-up of the electronic states", "method": {"name": "r²SCAN, with Löwdin's projections of the states", "program": "our DFT code", "known_error": "In our tests on 61 crystals, our DFT code and VASP agreed within 0.05 eV on a centre and 1 point on a share nine times in ten, but another choice of orbitals often changes a share by 10 to 60% of itself, and typically moves a centre by 0.1 eV, or by 0.3 for an early metal's d and 0.7 for a metal's p."}, "notes": ["Our DFT code projects the states on free atoms' orbitals, made orthogonal by Löwdin's method, and our own script averages over energy, so counts and shares are approximate.", "A shell's centre is the mean energy of the middle 80% of its filled states, over all its element's atoms, and its marks are the means around their 10% and 90% points. Its count includes its share of the bonds, so a formally empty shell has one too.", "Energies are from the Fermi level, and states are counted down to −17 eV. A shell may have gaps between its marks, so its centre is a mean and needn't be a level. Weight in a distant band can pull a mark far out, and the centre too.", "Densities of states are of both spins, and are converged to about 5%, except beside narrow peaks and in dips. Those at the Fermi level are averaged over about 0.1 eV, so beside a steep edge they take in its tail.", "The rest of the states lies in shells that aren't named, such as most elements' outer s, or in no orbital, as between the atoms. Most metals' empty p shells aren't projected on, so their neighbours' counts and shares take in part of that weight.", "The d shell of Y is wide enough to take in part of the neighbours' states, so its weight in the filled states and at the Fermi level can be too high.", "These states are calculated without spin–orbit coupling, which would split In 5p."], "caution": "The crystal's structure or ground state is in some doubt; see the notes after the results.", "structure": {"cell": {"a": 3.659, "c": 19.197}, "sites": [["Y", "1a", 0, 0, 0], ["Y", "2g", 0, 0, 0.2059], ["Y", "2g", 0, 0, 0.4093], ["In", "2h", 0.5, 0.5, 0.103], ["In", "2h", 0.5, 0.5, 0.3074], ["Ga", "1d", 0.5, 0.5, 0.5]], "relaxed_in": "r²SCAN", "starting_structure": "a calculated one from the Alexandria database"}, "values": {"filled_shells": {"Y 4d": {"electrons_per_atom": 2.1, "centre_eV": -2.09, "lower_mark_eV": -5.9, "upper_mark_eV": -0.3}, "In 5s": {"electrons_per_atom": 1.2, "centre_eV": -5.94, "lower_mark_eV": -7.4, "upper_mark_eV": -3.2}, "In 5p": {"electrons_per_atom": 2.2, "centre_eV": -2.27, "lower_mark_eV": -5.4, "upper_mark_eV": -0.8}, "Ga 4s": {"electrons_per_atom": 1.2, "centre_eV": -6.56, "lower_mark_eV": -7.8, "upper_mark_eV": -3.8}, "Ga 4p": {"electrons_per_atom": 2.2, "centre_eV": -2.23, "lower_mark_eV": -5.0, "upper_mark_eV": -0.8}}, "states_at_the_fermi_level_per_eV_per_atom": 0.45, "mean_states_per_eV_per_atom_in_ranges_from_the_fermi_level": {"−1.5 to 0 eV": 0.54, "−0.3 to 0 eV": 0.47, "0 to 0.3 eV": 0.45, "0 to 1.5 eV": 0.97}, "shares_at_the_fermi_level_percent": {"Y 4d": 65, "In 5p": 16, "Ga 4p": 5, "In 5s": 5, "Ga 4s": 2, "the rest": 7}, "states_at_the_fermi_level_per_eV_per_atom_of_its_element": {"Y 4d": 0.59, "In 5s": 0.053, "In 5p": 0.18, "Ga 4s": 0.08, "Ga 4p": 0.23}}, "ground_state": {"method": "r²SCAN", "program": "our DFT code", "energy_above_hull_meV_per_atom": 42, "magnetic_order": "none"}, "notes_on_the_results": {"notes": ["Within 1.5 eV of the Fermi level the density of states, per eV and atom and averaged over about 0.1 eV, is highest (1.50) at +0.75 eV. Within 1.5 eV of the Fermi level it is lowest (0.44) at +0.10 eV.", "The remaining notes are on the crystal's structure and ground state.", "Started from a learned potential's guess instead, DFT relaxes the crystal into another form, with space group P4/mmm and 25.58 Å³ per atom, which is 5 meV per atom lower, and which the energy above the hull doesn't count."]}, "run_times": {"this_property": ["Our DFT code, r²SCAN single point with density of states (10 atoms, 300 k-points, 1,296-point k-mesh for the density of states): 19 s on 16 vCPUs (AMD EPYC)."]}}